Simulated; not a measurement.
{"subject": "A step of wet etching: the Si–C bond of Si(OH)₃–CH₂SiH₃, attacked in water by water, with 3 further water molecules", "context": "The cluster is a free molecule that stands for one site of SiC or SiCO, with no lattice to hold it. The etchant is met in rinses and every aqueous bath. Clusters and etchants are crossed systematically, so this needn't be a workable etch, and one step's rate isn't a film's etch rate.", "cluster_smiles": "O[Si:1](O)(O)[CH2:2][SiH3]", "etchant_smiles": "[OH2:3]", "numbered_atoms": "1 is the centre, 2 leaves it, and 3 or an atom like it attacks. Protons on N, O, S and halogens are free to move, so the names are of the starting forms.", "total_charge": 0, "method": {"search": "A learned potential (OrbMol-v2), with a correction for the solvent that we fitted to DFT, searched at random for the complexes, intermediates and saddles, with protons passing directly or by way of the other molecules. It kept only paths on which the named etchant breaks the named bond, though a water may bind the centre too, and which leave the cluster's other bonds whole. So an attack by another of the molecules, on another bond or on a capping group may be faster. Most of that search ran on a quicker network that we taught to copy the potential, which then refined the lowest. All structures are closed shells, so no path by way of radicals, or of the solid's own electrons and holes, was searched.", "structures_and_vibrations": "B3LYP-D4 in PySCF, in a C-PCM continuum of water with SMD's radii (but at least 2 Å for metals), then converged the lowest candidates, followed each saddle downhill to both its ends by relaxations in short steps, and gave the vibrations, by differences of its forces. Its basis is def2-SVP on H to F, and def2-TZVP on heavier atoms without the main groups' f functions, with diffuse functions on N, chalcogens and halogens. Every structure, vibration and energy here is from DFT or beyond. ", "energies": "Final energies are single points by PySCF, in the def2-TZVPD basis with density fitting, in SMD's continuum of water at 25 °C, with SMD18's radii for Br and I and at least 2 Å for each metal. Elements past Kr have def2's scalar-relativistic core potentials, and there is no other relativity, no spin–orbit coupling and no counterpoise correction. The second continuum is C-PCM, with 1.2 times the van der Waals radii (1.32 Å for H, and at least 2.4 Å for metals) and no surface tensions. The values in a vacuum are on the same structures. There most ions with two or more negative charges don't bind their last electrons, which only the basis holds in. CCSD(T) is a composite estimate of its basis limit in a vacuum, with ωB97M-V's solvation energy added: Hartree–Fock in quadruple zeta, MP2's correlation extrapolated from triple and quadruple zeta (both by PySCF), and Psi4's DLPNO-CCSD(T) less its local MP2 in triple zeta, with its normal cut-offs, but for a tight one on pairs and looser ones on triples. The bases are jun-cc-pV(n+d)Z for H, B to F and Al to Cl, cc-pwCVnZ for the d block, and aug-cc-pwCVnZ less its highest diffuse shell for the heavier p block, with core potentials from Cu on. The d block's outer cores and the heavier p block's d shells are correlated, and other cores are frozen. On 14 small reactions of ours, the local approximation was 0.014 eV (0.6% of their mean size) from canonical CCSD(T) on average, and at most 0.04 eV (3%), and bound every complex a little too weakly.", "charges_and_bond_orders": "Charges, Wiberg's bond orders (both in intrinsic atomic orbitals) and frontier levels are ωB97M-V's in SMD. Atoms are numbered by their lines in that point's own structure, and angles are in degrees.", "free_energies": "A free energy adds to each method's energy the zero-point and thermal terms of a rigid rotor and harmonic oscillator, with Grimme's free-rotor entropy for soft modes, at 1 mol/L. Each state is the lowest arrangement that was found for it, with no symmetry number or entropy of conformers, so values are for one bond. Changes of conformer and of hydrogen bonds, the moves of protons away from an intermediate's centre or within the reactants' and products' complexes, and a metal's uptake of water are all taken to be fast.", "barriers_and_rates": "The barrier is the largest rise in free energy along the path, from the separate reactants, their complex, or any intermediate that is reached before that rise's top. B3LYP-D4, with estimated thermal terms, judges which minima off the path are so reached. But where such a minimum seemed deep enough to raise the barrier, and its way in lay within about 30 kJ/mol of that top, ωB97M-V at 25 °C settles it for all methods. Every method's barrier is along the path that is lowest by ωB97M-V, which needn't be its own lowest. Rates are Eyring's, with no tunnelling or recrossing. The continuum is that of pure water at 25 °C at every temperature, which is a rough stand-in for a hot or concentrated bath, and its own entropy is counted in the energy. Bringing molecules together costs a gas's entropy here, so a barrier from the separate reactants probably grows too fast with temperature, by roughly 15 kJ/mol in 100 K, and these rates give no reliable activation energy."}, "known_errors": "These calculations missed their check against measurements, in every method. On 31 measured rates of molecules in water, ωB97M-V's barriers are 13 kJ/mol (17%) off on average, which is over a hundredfold in rate. It orders 49 of 53 clearly different pairs of molecules' rates rightly, but its differences are about as far off as the measured ones are large. Against 19 etch rates of Si, Ge and their compounds, each taken as one site's barrier, it's 27 kJ/mol (30%) off, and orders only 16 of 21 clear pairs rightly, so it doesn't predict selectivities. Its 22 activation energies are 30 kJ/mol (51%) too low on average. No molecule tested an oxidation, fluoride's attack on Si, or any bond of Si or Ge but Si–O, and nothing tested HfO₂, ZrO₂, a low-k film or any III–V compound but AlN. In our own tests, three new searches in place of the one, with an earlier and less thorough way of following them up, moved 102 barriers by 4 kJ/mol (6%) on average, 13 of them by over 10, and by at most 26. Converging and vibrating the structures again in a triple-zeta basis on every atom moved 21 smaller cases' barriers by 1.2 kJ/mol (1.4%) on average, and by at most 4. The forces leave out the grid's response. Adding it, on a finer grid, moved 34 structures' free energies by 0.3 kJ/mol on average (0.4% of a typical barrier), and by at most 3.", "separate_reactants": {"about": "The zero of every level is the cluster alone at 1 mol/L, and the etchant together with its waters at 13.8 mol/L, which is pure water's 55.3 shared among such clusters, each in the continuum.", "cluster": {"centre": "Si2", "centre's_charge": 1.86, "centre's_neighbours": [{"atoms": "Si2–C5", "group": "CH₂(Si), which leaves", "length_ang": 1.842, "bond_order": 0.78, "charge": -1.14}, {"atoms": "Si2–O1", "group": "OH", "length_ang": 1.65, "bond_order": 0.75, "charge": -0.92, "hydrogen_bonds_accepted": 0, "angle_from_the_leaving_atom": 107}, {"atoms": "Si2–O3", "group": "OH", "length_ang": 1.645, "bond_order": 0.75, "charge": -0.92, "hydrogen_bonds_accepted": 0, "angle_from_the_leaving_atom": 108}, {"atoms": "Si2–O4", "group": "OH", "length_ang": 1.652, "bond_order": 0.75, "charge": -0.91, "hydrogen_bonds_accepted": 0, "angle_from_the_leaving_atom": 115}], "highest_filled_eV": -10.857, "lowest_empty_eV": 0.716}, "etchant_with_its_waters": {"molecules": "4 H₂O", "highest_filled_eV": -11.552}}, "mechanism": "associative: the centre takes a new group, and the bond breaks afterwards", "lowest_path_found": [{"point": "the reactants' complex", "molecules": "Si₂CH₈O₃ + 4 H₂O", "free_energy_at_25_C_kJ_per_mol": {"ωB97M-V": 11.3, "PBE0-D3(BJ)": 8.1, "r²SCAN-D4": 6.9, "LC-ωPBE-D3(BJ)": 14.8, "CCSD(T)": 12.8, "ωB97M-V in C-PCM": 10.4}, "energy_without_thermal_terms_by_ωB97M-V_kJ_per_mol": -42.8, "centre": "Si2", "centre's_charge": 1.82, "centre's_neighbours": [{"atoms": "Si2–C5", "group": "CH₂(Si), which leaves", "length_ang": 1.845, "bond_order": 0.79, "charge": -1.13}, {"atoms": "Si2–O1", "group": "OH", "length_ang": 1.651, "bond_order": 0.76, "charge": -0.94, "hydrogen_bonds_accepted": 0, "angle_from_the_leaving_atom": 109}, {"atoms": "Si2–O3", "group": "OH", "length_ang": 1.648, "bond_order": 0.75, "charge": -0.94, "hydrogen_bonds_accepted": 0, "angle_from_the_leaving_atom": 108}, {"atoms": "Si2–O4", "group": "OH", "length_ang": 1.649, "bond_order": 0.75, "charge": -0.94, "hydrogen_bonds_accepted": 0, "angle_from_the_leaving_atom": 108}]}, {"point": "saddle 1", "what": "Between the two ends of its descents, Si2–O7 forms, H20 moves from O7 to O10 and H26 moves from O10 to O9.", "unstable_mode_per_cm": "711i", "that_mode_mostly_changes": ["O10–H26", "O9–H26"], "free_energy_at_25_C_kJ_per_mol": {"ωB97M-V": 109.5, "PBE0-D3(BJ)": 101.8, "r²SCAN-D4": 91.6, "LC-ωPBE-D3(BJ)": 107.5, "CCSD(T)": 119.9, "ωB97M-V in C-PCM": 117.2}, "energy_without_thermal_terms_by_ωB97M-V_kJ_per_mol": 49.7, "note": "By ωB97M-V, with the thermal terms, it lies under a neighbouring minimum, and so is no barrier from that side.", "centre": "Si2", "centre's_charge": 1.76, "centre's_neighbours": [{"atoms": "Si2–C5", "group": "CH₂(Si), which leaves", "length_ang": 1.886, "bond_order": 0.74, "charge": -1.1}, {"atoms": "Si2–O1", "group": "OH", "length_ang": 1.762, "bond_order": 0.58, "charge": -0.96, "hydrogen_bonds_accepted": 0, "angle_from_the_leaving_atom": 92}, {"atoms": "Si2–O3", "group": "OH", "length_ang": 1.722, "bond_order": 0.63, "charge": -0.87, "hydrogen_bonds_accepted": 1, "angle_from_the_leaving_atom": 121}, {"atoms": "Si2–O4", "group": "OH", "length_ang": 1.712, "bond_order": 0.67, "charge": -0.88, "hydrogen_bonds_accepted": 1, "angle_from_the_leaving_atom": 123}, {"atoms": "Si2–O7", "group": "OH", "length_ang": 1.849, "bond_order": 0.48, "charge": -0.87, "hydrogen_bonds_accepted": 1, "angle_from_the_leaving_atom": 92}], "other_changing_bonds": [{"atoms": "O7–H20", "length_ang": 1.458, "bond_order": 0.24}, {"atoms": "O9–H26", "length_ang": 1.21, "bond_order": 0.42}, {"atoms": "O10–H20", "length_ang": 1.056, "bond_order": 0.6}, {"atoms": "O10–H26", "length_ang": 1.213, "bond_order": 0.42}]}, {"point": "intermediate 1", "what": "an adduct", "molecules": "Si₂CH₉O₄⁻ + H₃O⁺ + 2 H₂O", "free_energy_at_25_C_kJ_per_mol": {"ωB97M-V": 111.0, "PBE0-D3(BJ)": 105.2, "r²SCAN-D4": 96.7, "LC-ωPBE-D3(BJ)": 110.8, "CCSD(T)": 118.7, "ωB97M-V in C-PCM": 116.2}, "energy_without_thermal_terms_by_ωB97M-V_kJ_per_mol": 44.5, "centre": "Si2", "centre's_charge": 1.77, "centre's_neighbours": [{"atoms": "Si2–C5", "group": "CH₂(Si), which leaves", "length_ang": 1.894, "bond_order": 0.73, "charge": -1.11}, {"atoms": "Si2–O1", "group": "OH", "length_ang": 1.787, "bond_order": 0.56, "charge": -0.97, "hydrogen_bonds_accepted": 0, "angle_from_the_leaving_atom": 94}, {"atoms": "Si2–O3", "group": "OH", "length_ang": 1.727, "bond_order": 0.63, "charge": -0.85, "hydrogen_bonds_accepted": 1, "angle_from_the_leaving_atom": 121}, {"atoms": "Si2–O4", "group": "OH", "length_ang": 1.716, "bond_order": 0.64, "charge": -0.88, "hydrogen_bonds_accepted": 1, "angle_from_the_leaving_atom": 121}, {"atoms": "Si2–O7", "group": "OH", "length_ang": 1.794, "bond_order": 0.53, "charge": -0.9, "hydrogen_bonds_accepted": 1, "angle_from_the_leaving_atom": 93}]}, {"point": "saddle 2", "what": "Between the two ends of its descents, Si2–C5 breaks, H24 moves from O9 to O10 and H25 moves from O10 to C5.", "unstable_mode_per_cm": "276i", "that_mode_mostly_changes": ["C5–H25", "Si2–C5"], "free_energy_at_25_C_kJ_per_mol": {"ωB97M-V": 183.2, "PBE0-D3(BJ)": 175.5, "r²SCAN-D4": 166.6, "LC-ωPBE-D3(BJ)": 193.3, "CCSD(T)": 194.1, "ωB97M-V in C-PCM": 191.3}, "energy_without_thermal_terms_by_ωB97M-V_kJ_per_mol": 130.8, "centre": "Si2", "centre's_charge": 1.9, "centre's_neighbours": [{"atoms": "Si2–C5", "group": "CH₂(Si), which leaves", "length_ang": 2.786, "bond_order": 0.17, "charge": -1.23}, {"atoms": "Si2–O1", "group": "OH", "length_ang": 1.667, "bond_order": 0.69, "charge": -0.89, "hydrogen_bonds_accepted": 1, "angle_from_the_leaving_atom": 172}, {"atoms": "Si2–O3", "group": "OH", "length_ang": 1.661, "bond_order": 0.7, "charge": -0.88, "hydrogen_bonds_accepted": 1, "angle_from_the_leaving_atom": 82}, {"atoms": "Si2–O4", "group": "OH", "length_ang": 1.643, "bond_order": 0.76, "charge": -0.9, "hydrogen_bonds_accepted": 0, "angle_from_the_leaving_atom": 82}, {"atoms": "Si2–O10", "group": "OH", "length_ang": 1.665, "bond_order": 0.69, "charge": -0.89, "hydrogen_bonds_accepted": 1, "angle_from_the_leaving_atom": 73}], "other_changing_bonds": [{"atoms": "C5–H25", "length_ang": 1.932, "bond_order": 0.11}]}, {"point": "the products' complex", "molecules": "SiH₄O₄ + SiCH₆ + 3 H₂O", "free_energy_at_25_C_kJ_per_mol": {"ωB97M-V": -68.7, "PBE0-D3(BJ)": -65.1, "r²SCAN-D4": -74.8, "LC-ωPBE-D3(BJ)": -62.7, "CCSD(T)": -66.8, "ωB97M-V in C-PCM": -68.5}, "energy_without_thermal_terms_by_ωB97M-V_kJ_per_mol": -116.1, "centre": "Si2", "centre's_charge": 1.95, "centre's_neighbours": [{"atoms": "Si2–C5", "group": "CH₃(Si), which leaves", "length_ang": 4.412, "bond_order": 0, "charge": -0.88}, {"atoms": "Si2–O1", "group": "OH", "length_ang": 1.635, "bond_order": 0.75, "charge": -0.92, "hydrogen_bonds_accepted": 0}, {"atoms": "Si2–O3", "group": "OH", "length_ang": 1.629, "bond_order": 0.77, "charge": -0.94, "hydrogen_bonds_accepted": 0}, {"atoms": "Si2–O4", "group": "OH", "length_ang": 1.628, "bond_order": 0.77, "charge": -0.94, "hydrogen_bonds_accepted": 0}, {"atoms": "Si2–O7", "group": "OH", "length_ang": 1.651, "bond_order": 0.7, "charge": -0.89, "hydrogen_bonds_accepted": 1}]}], "barrier": {"at_25_C_kJ_per_mol": {"ωB97M-V": 183.2, "PBE0-D3(BJ)": 175.5, "r²SCAN-D4": 166.6, "LC-ωPBE-D3(BJ)": 193.3, "CCSD(T)": 194.1, "ωB97M-V in C-PCM": 191.3}, "range_over_the_methods_kJ_per_mol": 27.5, "that_range_as_percent_of_ωB97M-V's_barrier": 15, "by_ωB97M-V_it_runs": "from the separate reactants to saddle 2", "its_parts_by_ωB97M-V_kJ_per_mol": {"energy_in_a_vacuum": 122.7, "the_continuum": 8.1, "zero_point_energy": 4.6, "thermal_enthalpy": -4.1, "minus_T_times_entropy": 51.9}, "the_same_rise_by_the_structures'_B3LYP-D4_kJ_per_mol": 194.8}, "rates": [{"celsius": 25, "barrier_by_ωB97M-V_kJ_per_mol": 183.2, "log10_of_the_rate_per_second_in_pure_water": {"ωB97M-V": -19.3, "PBE0-D3(BJ)": -18.0, "r²SCAN-D4": -16.4, "LC-ωPBE-D3(BJ)": -21.1, "CCSD(T)": -21.2, "ωB97M-V in C-PCM": -20.7}}, {"celsius": 80, "barrier_by_ωB97M-V_kJ_per_mol": 193.3, "log10_of_the_rate_per_second_in_pure_water": {"ωB97M-V": -15.7, "PBE0-D3(BJ)": -14.6, "r²SCAN-D4": -13.3, "LC-ωPBE-D3(BJ)": -17.2, "CCSD(T)": -17.3, "ωB97M-V in C-PCM": -16.9}}, {"celsius": 160, "barrier_by_ωB97M-V_kJ_per_mol": 208.1, "log10_of_the_rate_per_second_in_pure_water": {"ωB97M-V": -12.1, "PBE0-D3(BJ)": -11.2, "r²SCAN-D4": -10.1, "LC-ωPBE-D3(BJ)": -13.4, "CCSD(T)": -13.5, "ωB97M-V in C-PCM": -13.1}}], "another_path": {"mechanism": "dissociative: the bond breaks before the new group binds", "points": ["the reactants' complex", {"point": "saddle 3", "what": "Between the two ends of its descents, Si2–C5 breaks, H20 moves from O4 to O7, H21 moves from O7 to O10 and H26 moves from O10 to C5.", "unstable_mode_per_cm": "1302i", "that_mode_mostly_changes": ["O10–H26", "C5–H26"], "free_energy_at_25_C_kJ_per_mol": {"ωB97M-V": 201.2, "PBE0-D3(BJ)": 186.5, "r²SCAN-D4": 172.8, "LC-ωPBE-D3(BJ)": 199.9, "CCSD(T)": 212.5, "ωB97M-V in C-PCM": 206.4}, "energy_without_thermal_terms_by_ωB97M-V_kJ_per_mol": 150.0, "centre": "Si2", "centre's_charge": 1.84, "centre's_neighbours": [{"atoms": "Si2–C5", "group": "CH₃(Si), which leaves", "length_ang": 1.976, "bond_order": 0.49, "charge": -1.14}, {"atoms": "Si2–O1", "group": "OH", "length_ang": 1.643, "bond_order": 0.74, "charge": -0.93, "hydrogen_bonds_accepted": 0, "angle_from_the_leaving_atom": 106}, {"atoms": "Si2–O3", "group": "OH", "length_ang": 1.651, "bond_order": 0.73, "charge": -0.91, "hydrogen_bonds_accepted": 0, "angle_from_the_leaving_atom": 103}, {"atoms": "Si2–O4", "group": "O", "length_ang": 1.576, "bond_order": 1.02, "charge": -1.08, "hydrogen_bonds_accepted": 2, "angle_from_the_leaving_atom": 111}], "other_changing_bonds": [{"atoms": "C5–H26", "length_ang": 1.378, "bond_order": 0.42}, {"atoms": "O10–H26", "length_ang": 1.288, "bond_order": 0.36}]}, {"point": "intermediate 2", "what": "an intermediate with the bond broken and nothing in its place", "molecules": "SiH₂O₃ + SiCH₆ + 4 H₂O", "free_energy_at_25_C_kJ_per_mol": {"ωB97M-V": 120.0, "PBE0-D3(BJ)": 110.7, "r²SCAN-D4": 98.4, "LC-ωPBE-D3(BJ)": 125.8, "CCSD(T)": 124.7, "ωB97M-V in C-PCM": 119.4}, "energy_without_thermal_terms_by_ωB97M-V_kJ_per_mol": 71.1, "centre": "Si2", "centre's_charge": 1.86, "centre's_neighbours": [{"atoms": "Si2–C5", "group": "CH₃(Si), which leaves", "length_ang": 3.753, "bond_order": 0, "charge": -0.89}, {"atoms": "Si2–O1", "group": "O", "length_ang": 1.553, "bond_order": 1.09, "charge": -1.05, "hydrogen_bonds_accepted": 2, "angle_from_the_leaving_atom": 73}, {"atoms": "Si2–O3", "group": "OH", "length_ang": 1.605, "bond_order": 0.85, "charge": -0.92, "hydrogen_bonds_accepted": 0, "angle_from_the_leaving_atom": 138}, {"atoms": "Si2–O4", "group": "OH", "length_ang": 1.604, "bond_order": 0.85, "charge": -0.92, "hydrogen_bonds_accepted": 0, "angle_from_the_leaving_atom": 85}]}, {"point": "saddle 4", "what": "Between the two ends of its descents, Si2–O10 forms.", "unstable_mode_per_cm": "55i", "that_mode_mostly_changes": ["Si2–O10"], "free_energy_at_25_C_kJ_per_mol": {"ωB97M-V": 132.4, "PBE0-D3(BJ)": 129.6, "r²SCAN-D4": 116.8, "LC-ωPBE-D3(BJ)": 139.2, "CCSD(T)": 137.2, "ωB97M-V in C-PCM": 137.8}, "energy_without_thermal_terms_by_ωB97M-V_kJ_per_mol": 92.2, "centre": "Si2", "centre's_charge": 1.85, "centre's_neighbours": [{"atoms": "Si2–C5", "group": "CH₃(Si), which leaves", "length_ang": 3.623, "bond_order": 0, "charge": -0.89}, {"atoms": "Si2–O1", "group": "O", "length_ang": 1.548, "bond_order": 1.11, "charge": -1.05, "hydrogen_bonds_accepted": 2, "angle_from_the_leaving_atom": 75}, {"atoms": "Si2–O3", "group": "OH", "length_ang": 1.617, "bond_order": 0.81, "charge": -0.88, "hydrogen_bonds_accepted": 0, "angle_from_the_leaving_atom": 141}, {"atoms": "Si2–O4", "group": "OH", "length_ang": 1.601, "bond_order": 0.84, "charge": -0.92, "hydrogen_bonds_accepted": 0, "angle_from_the_leaving_atom": 78}, {"atoms": "Si2–O10", "group": "OH₂", "length_ang": 3.249, "bond_order": 0.03, "charge": -0.82, "hydrogen_bonds_accepted": 0, "angle_from_the_leaving_atom": 126}]}, "the products' complex"], "barrier_at_25_C_kJ_per_mol": {"ωB97M-V": 201.2, "PBE0-D3(BJ)": 186.5, "r²SCAN-D4": 172.8, "LC-ωPBE-D3(BJ)": 199.9, "CCSD(T)": 212.5, "ωB97M-V in C-PCM": 206.4}}, "net_reaction": {"about": "That bond's reaction with the neutral reagent, between separate molecules in the continuum with no explicit water, each at 1 mol/L but for water, which is pure. Against eight measured equilibria, ωB97M-V's net reactions are 28 kJ/mol (109%) too favourable for the four in which HF replaces a borate's OH, and 6 (47%) off on average for the rest.", "smiles": "O + O[Si](O)(O)C[SiH3] >> C[SiH3] + O[Si](O)(O)O", "free_energy_at_25_C_kJ_per_mol": {"ωB97M-V": -95.7, "PBE0-D3(BJ)": -90.2, "r²SCAN-D4": -100.4, "LC-ωPBE-D3(BJ)": -89.5, "CCSD(T)": -96.1, "ωB97M-V in C-PCM": -101.7}, "energy_without_thermal_terms_by_ωB97M-V_kJ_per_mol": -82.9}, "other_saddles_or_held_points": {"about": "These are the structures' own B3LYP-D4 energies, with no thermal terms, above the reactants' complex. None is on the paths above.", "list": [{"between": ["the reactants' complex", "an adduct"], "is_a_saddle": true, "energy_kJ_per_mol": 70.4, "changing_bonds_ang": ["Si–O 2.30"]}, {"between": ["the reactants' complex", "a side reaction's product"], "is_a_saddle": true, "energy_kJ_per_mol": 134.5, "changing_bonds_ang": ["O–H 1.56", "Si–O 1.95", "Si–O 2.19", "O–H 1.02"]}, {"between": ["the reactants' complex", "an adduct"], "is_a_saddle": true, "energy_kJ_per_mol": 142.4, "changing_bonds_ang": ["Si–O 1.93", "Si–O 2.14"]}, {"between": ["the products' complex", "a side reaction's product"], "is_a_saddle": true, "energy_kJ_per_mol": 194.1, "changing_bonds_ang": ["Si–C 2.85", "C–H 1.95", "O–H 1.53", "O–H 1.04"]}, {"between": ["the reactants' complex", "the products' complex"], "is_a_saddle": true, "energy_kJ_per_mol": 206.3, "changing_bonds_ang": ["Si–C 2.80", "C–H 1.99"]}]}, "starts_in_the_search": 7980, "series": ["Si–CH₂SiH₃, with OH or F on the centre, in which what changes is the number of F groups on the centre", "Si(OH)₃ bound to a bridging C, in which what changes is the group that leaves", "Si(OH)–CH₂SiH₃, with OH or CH₂SiH₃ on the centre, in which what changes is the number of CH₂SiH₃ groups on the centre", "Si(OH)₃ bound to SiH₃ through a bridge, in which what changes is the bridge", "Si(OH)₃–CH₂SiH₃ with each etchant"], "structures_ang": {"the separate cluster": ["O -1.089 -1.054 -1.231", "Si 0.405 -0.538 -0.759", "O 1.176 -1.625 0.206", "O 1.382 -0.367 -2.080", "C 0.154 1.007 0.211", "Si -0.851 0.900 1.792", "H -1.162 -1.797 -1.848", "H 1.518 -2.446 -0.178", "H 1.048 0.132 -2.840", "H -0.332 1.747 -0.449", "H 1.149 1.413 0.467", "H -0.219 -0.029 2.763", "H -0.950 2.239 2.430", "H -2.228 0.418 1.516"], "the reactants' complex": ["O 0.852 1.299 -1.458", "Si -0.183 1.297 -0.172", "O -1.488 0.344 -0.495", "O 0.605 0.773 1.179", "C -0.788 3.013 0.134", "Si -1.944 3.278 1.584", "O 0.014 -3.199 1.150", "O 2.126 -1.476 0.751", "O -0.857 -2.220 -1.226", "O 1.610 -1.305 -1.934", "H 1.197 0.421 -1.747", "H -1.329 -0.591 -0.772", "H 1.191 -0.018 1.097", "H -1.304 3.366 -0.777", "H 0.089 3.669 0.277", "H -2.337 4.708 1.684", "H -3.185 2.474 1.434", "H -1.297 2.893 2.865", "H 0.850 -2.676 1.115", "H 0.294 -4.127 1.157", "H 2.161 -1.474 -0.236", "H 3.042 -1.547 1.059", "H -0.630 -2.693 -0.383", "H -1.488 -2.783 -1.698", "H 2.062 -1.669 -2.710", "H 0.733 -1.758 -1.876"], "saddle 1": ["O 1.655 -0.665 1.480", "Si 0.243 -0.640 0.425", "O 0.972 0.513 -0.627", "O -0.712 -0.007 1.697", "C 0.398 -2.489 0.086", "Si 1.448 -2.887 -1.404", "O -1.205 -0.500 -0.715", "O -0.376 2.699 2.165", "O -0.257 2.866 -0.493", "O -2.289 1.726 -1.118", "H 1.822 0.171 1.939", "H -0.295 2.963 0.505", "H -1.639 0.110 1.439", "H 0.856 -2.996 0.951", "H -0.590 -2.950 -0.086", "H 0.873 -2.316 -2.651", "H 1.571 -4.357 -1.611", "H 2.828 -2.349 -1.258", "H -1.853 -1.208 -0.596", "H -1.897 0.754 -0.988", "H 0.449 2.902 2.632", "H -0.422 1.711 2.131", "H 0.326 2.058 -0.618", "H 1.900 0.654 -0.392", "H -2.487 1.837 -2.062", "H -1.321 2.397 -0.828"], "intermediate 1": ["O 1.887 -0.259 1.628", "Si 0.686 -0.329 0.306", "O 1.377 1.071 -0.430", "O -0.532 -0.085 1.490", "C 1.186 -2.073 -0.238", "Si 0.173 -3.415 0.571", "O -0.588 -0.199 -0.951", "O -1.628 2.402 1.363", "O -0.229 3.042 -0.696", "O -1.480 1.730 -2.482", "H 2.728 -0.685 1.417", "H -0.836 2.898 0.122", "H -0.167 -0.150 2.386", "H 1.062 -2.183 -1.328", "H 2.242 -2.286 0.003", "H 0.325 -3.397 2.050", "H 0.570 -4.771 0.102", "H -1.276 -3.252 0.267", "H -1.303 -0.836 -0.819", "H -1.143 0.921 -1.982", "H -1.318 1.459 1.437", "H -2.579 2.351 1.182", "H 0.492 2.308 -0.591", "H 2.176 1.348 0.043", "H -1.053 1.706 -3.352", "H -0.773 2.685 -1.495"], "saddle 2": ["O -1.893 1.512 -0.856", "Si -0.568 1.358 0.143", "O 0.665 1.229 -0.963", "O -0.604 2.754 1.008", "C 1.476 0.761 1.939", "Si 2.494 -0.730 1.696", "O -3.085 -0.688 -2.001", "O 0.759 -1.368 -2.112", "O -1.315 -2.037 -0.758", "O -0.992 -0.059 0.908", "H -1.919 2.282 -1.443", "H 1.548 1.244 -0.561", "H 0.093 2.808 1.680", "H 1.185 0.896 2.998", "H 2.045 1.661 1.633", "H 3.786 -0.902 2.457", "H 1.736 -1.983 2.016", "H 2.911 -0.870 0.263", "H -2.772 0.170 -1.621", "H -3.996 -0.800 -1.686", "H -0.472 -1.898 -1.332", "H 1.579 -1.777 -1.793", "H 0.805 -0.434 -1.804", "H -1.197 -1.367 -0.001", "H -0.176 -0.136 1.495", "H -2.091 -1.626 -1.303"], "the products' complex": ["O -3.325 1.180 -0.909", "Si -2.055 0.286 -0.396", "O -2.548 -1.223 -0.030", "O -1.353 1.046 0.860", "C 2.313 0.837 -0.107", "Si 1.724 2.587 -0.389", "O -1.036 0.135 -1.686", "O -0.404 -2.694 0.783", "O 0.733 -2.057 -1.596", "O 0.074 -0.570 2.480", "H -3.946 1.524 -0.250", "H -1.863 -1.856 0.302", "H -0.805 0.502 1.490", "H 1.492 0.210 0.269", "H 3.131 0.818 0.631", "H 0.636 2.631 -1.405", "H 2.831 3.445 -0.892", "H 1.207 3.200 0.862", "H 0.116 -2.592 -0.057", "H -0.574 0.929 -1.999", "H -0.419 -3.641 0.989", "H -0.378 -0.714 3.326", "H 0.165 -1.264 -1.715", "H 1.631 -1.703 -1.501", "H -0.031 -1.417 1.986", "H 2.684 0.399 -1.047"], "saddle 3": ["O 0.377 2.167 0.103", "Si 0.731 0.980 -0.975", "O 1.231 1.858 -2.280", "O 1.693 -0.175 -0.499", "C -1.006 0.256 -1.576", "Si -2.747 -0.537 -1.569", "O 0.791 -2.510 0.293", "O 0.129 0.914 2.540", "O 2.578 -0.053 2.011", "O -1.100 -0.772 0.876", "H 0.233 1.892 1.036", "H 1.603 1.371 -3.030", "H 3.295 0.594 2.075", "H -1.338 1.244 -1.943", "H -0.578 -0.323 -2.416", "H -2.646 -1.982 -1.273", "H -3.302 -0.341 -2.928", "H -3.601 0.146 -0.573", "H 1.350 -2.817 1.022", "H 1.234 -1.675 -0.054", "H -0.461 -1.544 0.806", "H -0.104 1.183 3.441", "H 2.325 -0.076 1.040", "H 1.068 0.582 2.557", "H -0.743 -0.176 1.594", "H -1.011 -0.206 -0.278"], "intermediate 2": ["O -0.853 0.386 0.530", "Si -1.013 -0.618 -0.644", "O -1.895 -0.299 -1.946", "O -0.920 -2.206 -0.442", "C 2.610 -0.614 0.335", "Si 1.918 0.186 -1.183", "O -0.093 -0.544 2.930", "O -1.326 2.981 0.019", "O 0.204 -2.997 1.789", "O -2.342 2.247 -2.398", "H -0.408 -0.138 2.077", "H -2.080 0.669 -2.170", "H -0.475 -2.557 0.397", "H 3.638 -0.248 0.495", "H 2.645 -1.707 0.213", "H 1.634 1.630 -1.076", "H 0.553 -0.451 -1.500", "H 2.658 -0.130 -2.426", "H 0.152 -2.158 2.317", "H -0.847 -0.490 3.535", "H -1.779 2.602 -3.104", "H -1.150 2.038 0.288", "H 1.151 -3.160 1.661", "H -1.999 3.304 0.636", "H -1.992 2.645 -1.557", "H 2.007 -0.370 1.221"], "saddle 4": ["O 0.456 0.286 -1.042", "Si 1.178 0.658 0.276", "O 2.446 1.658 0.360", "O 1.214 -0.274 1.578", "C -2.335 0.493 1.148", "Si -1.470 2.108 0.886", "O -0.230 1.945 -3.068", "O -0.180 -2.490 1.438", "O 0.283 -2.372 -1.251", "O 3.025 -1.835 -0.689", "H -0.162 -2.739 -2.029", "H 2.611 2.276 -0.371", "H 0.653 -1.115 1.584", "H -2.124 -0.206 0.326", "H -3.422 0.674 1.187", "H 0.052 1.890 0.953", "H -1.658 3.083 1.985", "H -1.677 2.732 -0.436", "H 0.028 1.347 -2.321", "H -0.925 2.506 -2.696", "H -1.113 -2.339 1.658", "H -0.159 -2.610 0.458", "H -2.024 0.036 2.100", "H 0.220 -1.381 -1.319", "H 3.169 -2.149 0.216", "H 2.142 -2.183 -0.931"]}, "run_times": ["search by a learned potential (OrbMol-v2) plus a model of solvation (26 atoms): 911 s on 32 vCPUs (AMD EPYC).", "convergence of saddles, with the descents to their ends, by B3LYP-D4 in C-PCM water, in PySCF, 12 runs (26 atoms): 86 to 1,271 s each on 8 vCPUs (AMD EPYC).", "relaxation of the lowest candidates by B3LYP-D4 in C-PCM water, in PySCF, 4 runs (26 atoms): 317 to 406 s each on 8 vCPUs (AMD EPYC).", "vibrations by B3LYP-D4 in C-PCM water, in PySCF, 8 runs (26 atoms): 574 to 703 s each on 16 vCPUs (AMD EPYC).", "search by a learned potential (OrbMol-v2) plus a model of solvation, 2 runs (12 to 14 atoms): 36 to 287 s each on 16 vCPUs (AMD EPYC).", "relaxation of the lowest candidates by B3LYP-D4 in C-PCM water, in PySCF, 5 runs (3 to 14 atoms): 17 to 429 s each on 4 vCPUs (AMD EPYC, Intel Xeon).", "vibrations by B3LYP-D4 in C-PCM water, in PySCF, 5 runs (3 to 14 atoms): 7 to 440 s each on 4 vCPUs (AMD EPYC, Intel Xeon).", "search by a learned potential (OrbMol-v2) plus a model of solvation, 3 runs (3 to 9 atoms): 10 to 208 s each on 4 vCPUs (AMD EPYC, Intel Xeon).", "def2-TZVPD single points in PySCF, in four functionals in SMD water, and in ωB97M-V also in C-PCM and a vacuum, 13 runs (3 to 26 atoms): 18 to 741 s each on 4 vCPUs (AMD EPYC, Intel Xeon)."]}